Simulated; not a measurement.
{"formula": "Y3Rh4Ge4", "space_group": "Immm", "property": "electric field gradients and quadrupole couplings", "method": {"name": "r²SCAN", "program": "dft", "known_error": "In our tests on 74 crystals, 83 quadrupole couplings of various elements lay typically 10% from the measured ones, and within 25% four times in five, though small ones can be far off."}, "notes": ["The gradients are for atoms at rest. Vzz is the tensor's principal value of largest size. A coupling is the size of eQVzz/h, for the isotope's tabulated quadrupole moment Q (Stone, IAEA, INDC(NDS)-0833, 2021). A site's number counts its element's sites in the structure's order."], "caution": "Some of these results are doubtful; see the notes after them.", "values": {"sites": {"Y1": {"Vzz_1e21_V_per_m2": 2.84, "asymmetry": 0.22}, "Y2": {"Vzz_1e21_V_per_m2": -1.65, "asymmetry": 0.65}, "Rh1": {"Vzz_1e21_V_per_m2": 4.9, "asymmetry": 0.11}, "Rh2": {"Vzz_1e21_V_per_m2": 10.7, "asymmetry": 0.01}, "Ge1": {"Vzz_1e21_V_per_m2": -7.27, "asymmetry": 0.1, "Vzz_axis": "along b", "isotope": "73Ge", "quadrupole_coupling_size_MHz": 34.5, "highest_NQR_line_MHz": 5.74}, "Ge2": {"Vzz_1e21_V_per_m2": -5.39, "asymmetry": 0.12, "Vzz_axis": "along c (towards a neighbouring Rh)", "isotope": "73Ge", "quadrupole_coupling_size_MHz": 25.6, "highest_NQR_line_MHz": 4.26}}}, "structure": {"cell": {"a": 3.992, "b": 4.173, "c": 24.86}, "sites": [["Y", "2a", 0, 0, 0], ["Y", "4j", 0.5, 0, 0.3559], ["Rh", "4i", 0, 0, 0.2507], ["Rh", "4j", 0.5, 0, 0.0982], ["Ge", "4i", 0, 0, 0.4508], ["Ge", "4j", 0.5, 0, 0.1956]], "relaxed_in": "r²SCAN", "starting_structure": "a guess, made by putting other elements into another crystal's structure, and relaxing or resizing it with learned potentials"}, "ground_state": {"method": "r²SCAN", "program": "dft", "energy_above_hull_meV_per_atom": 27, "magnetic_order": "none"}, "notes_on_the_results": {"notes": ["By Löwdin's projections, Ge1's p orbital along the axis of Vzz holds 1.07 electrons, and the two across it 1.01 each on average; Ge2's p orbital along the axis of Vzz holds 1.03 electrons, and the two across it 0.98 each on average. These counts move charge from anions to cations, so they compare only between sites with like neighbours, and to about 0.03 electron. In our tests an imbalance of under 0.2 electron followed the gradient poorly.", "At Y1, Y2, Rh1 and Rh2, a coarser mesh of k-points may change the gradient by up to a quarter, or by 0.04 × 10²¹ V/m² where it is small."]}, "run_times": {"this_property": ["r²SCAN single point with electric field gradients, 2 runs (11 atoms): 9 s (560 k-points) and 12 s (960 k-points) on 16 vCPUs (AMD EPYC).", "r²SCAN single point (11 atoms, 560 k-points): 15 s on 16 vCPUs (Intel Xeon).", "Together these used 9.6 vCPU-minutes."]}}